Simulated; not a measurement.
{"formula": "BaSrCuGe2Si", "space_group": "Fmmm", "property": "electric field gradients and quadrupole couplings", "method": {"name": "r²SCAN", "program": "dft", "known_error": "In our tests on 74 crystals, 83 quadrupole couplings of various elements lay typically 10% from the measured ones, and within 25% four times in five, though small ones can be far off."}, "notes": ["The gradients are for atoms at rest. Vzz is the tensor's principal value of largest size. A coupling is the size of eQVzz/h, for the isotope's tabulated quadrupole moment Q (Stone, IAEA, INDC(NDS)-0833, 2021)."], "caution": "Some of these results are doubtful; see the notes after them.", "structure": {"cell": {"a": 8.395, "b": 9.667, "c": 14.715}, "sites": [["Ba", "8f", 0.25, 0.25, 0.25], ["Sr", "8h", 0, 0.2427, 0], ["Cu", "8i", 0, 0, 0.3288], ["Ge", "16n", 0.2444, 0, 0.4156], ["Si", "8i", 0, 0, 0.1659]], "relaxed_in": "r²SCAN", "starting_structure": "a calculated one from the Open Quantum Materials Database"}, "values": {"sites": {"Ba": {"Vzz_1e21_V_per_m2": 5.34, "asymmetry": 0.8, "isotope": "137Ba", "quadrupole_coupling_size_MHz": 30.5, "highest_NQR_line_MHz": 16.8}, "Sr": {"Vzz_1e21_V_per_m2": -0.84, "asymmetry": 0.77, "isotope": "87Sr", "quadrupole_coupling_size_MHz": 6.16, "highest_NQR_line_MHz": 0.976}, "Cu": {"Vzz_1e21_V_per_m2": 6.21, "asymmetry": 0.23, "Vzz_axis": "along b", "isotope": "63Cu", "quadrupole_coupling_size_MHz": 33.0, "highest_NQR_line_MHz": 16.7}, "Ge": {"Vzz_1e21_V_per_m2": 5.42, "asymmetry": 0.15, "isotope": "73Ge", "quadrupole_coupling_size_MHz": 25.7, "highest_NQR_line_MHz": 4.27}, "Si": {"Vzz_1e21_V_per_m2": 2.57, "asymmetry": 0.46}}}, "ground_state": {"method": "r²SCAN", "program": "dft", "energy_above_hull_meV_per_atom": 31, "magnetic_order": "none"}, "notes_on_the_results": {"notes": ["By Löwdin's projections, Cu's d orbitals hold 9.74 electrons, and dxy + dx²−y² − (dxz + dyz)/2 − dz² is −0.04, with z along the axis of Vzz. These counts move charge from anions to cations, so they compare only between sites with like neighbours, and to about 0.03 electron. A positive imbalance makes Vzz more positive, but uneven p orbitals, which aren't counted, often outweigh it.", "At Ba, Sr, Ge and Si, a coarser mesh of k-points may change the gradient by up to a quarter, or by 0.04 × 10²¹ V/m² where it is small.", "Where the asymmetry is near 1, Vzz's sign and axis say little."]}, "run_times": {"this_property": ["r²SCAN single point with electric field gradients (12 atoms, 720 k-points): 18 s on 16 vCPUs (AMD EPYC).", "r²SCAN single point with electric field gradients (12 atoms, 288 k-points): 20 s on 4 vCPUs (AMD EPYC).", "r²SCAN single point (12 atoms, 288 k-points): 42 s on 4 vCPUs (AMD EPYC).", "Together these used 8.9 vCPU-minutes."]}}